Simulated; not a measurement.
{"formula": "C5H4CaN2O5", "space_group": "P2_1/c", "property": "band gap under pressure", "method": {"name": "r²SCAN+rVV10, from cells of slightly less and more volume with the shape and atoms relaxed, at 0 K", "program": "dft", "known_error": "In our tests of r²SCAN on nine mostly stiff crystals without moments, the gap's dE/d ln V was on average 1.0 eV from the measured one and its dE/dP 7 meV per GPa, though a soft crystal's error per GPa can be many times that."}, "notes": ["The remaining notes are on the crystal's structure and ground state.", "The gap in r²SCAN+rVV10 is typically 20 to 30% too narrow, by our tests."], "structure": {"cell": {"a": 6.302, "b": 9.731, "c": 11.205, "beta": 109.73}, "sites": [["Ca", "4e", 0.0862, 0.054, 0.1728], ["C", "4e", 0.0967, 0.231, 0.9083], ["C", "4e", 0.1952, 0.1385, 0.4712], ["C", "4e", 0.2371, 0.5812, 0.9705], ["C", "4e", 0.323, 0.1, 0.5943], ["C", "4e", 0.4467, 0.1727, 0.7128], ["O", "4e", 0.0321, 0.2279, 0.7893], ["O", "4e", 0.0729, 0.1306, 0.975], ["O", "4e", 0.3113, 0.6028, 0.4244], ["O", "4e", 0.4182, 0.1979, 0.2151], ["O", "4e", 0.422, 0.6034, 0.6979], ["N", "4e", 0.147, 0.0238, 0.396], ["N", "4e", 0.3447, 0.5397, 0.0892], ["H", "4e", 0.2283, 0.6872, 0.9409], ["H", "4e", 0.381, 0.6011, 0.5163], ["H", "4e", 0.4282, 0.6217, 0.3878], ["H", "4e", 0.4291, 0.6038, 0.1649]], "relaxed_in": "r²SCAN+rVV10", "starting_structure": "a measured one from the Crystallography Open Database"}, "values": {"gap_slope_with_pressure_meV_per_GPa": -118, "gap_slope_with_log_volume_eV": 4.88, "least_direct_gap_slope_with_log_volume_eV": 4.96, "hydrostatic_bulk_modulus_GPa": 41.4}, "ground_state": {"method": "r²SCAN+rVV10", "program": "dft", "energy_above_hull_meV_per_atom": 121, "band_gap_eV": 2.95, "magnetic_order": "none"}, "notes_on_the_results": {"notes": ["With 2% less and more volume (steps of 0.02 in ln V), and the shape and atoms relaxed, the pressure changes by +0.88 and −0.78 GPa, which is a bulk modulus of 41.4 GPa. Each 1% of volume changes a by 0.69%, b by 0.19% and c by 0.20%, and the angles too.", "The r²SCAN+rVV10 gap changes by −100 meV when squeezed and by +95 meV when stretched, so dE/d ln V is 4.88 eV and dE/dP is −117.9 meV per GPa.", "The least direct gap changes by −101 meV when squeezed and by +97 meV when stretched, so its dE/d ln V is 4.96 eV and its dE/dP is −119.9 meV per GPa."]}, "run_times": {"this_property": ["r²SCAN+rVV10 relaxation in a fixed cell, 7 runs (68 atoms, 60 k-points): from 35 s (5 steps) to 1.7 min (8 steps) on 16 vCPUs, summing to 8.1 min.", "r²SCAN+rVV10 single point with band energies, 3 runs (68 atoms, 16 k-points, bands at 57 k-points): 25 to 60 s each on 16 vCPUs, summing to 2.0 min.", "Together these used 2.7 vCPU-hours."]}}